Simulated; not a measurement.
{"material": "amorphous SiO₂/largely crystalline HfO₂ with an oxide layer of 50% La and 50% Mg", "family": "dipole layers between amorphous silica and largely crystalline hafnia", "design": {"dopant": "La", "codopant": "Mg", "share": 50}, "added_cations_1e14_per_cm2": {"La": 3.63, "Mg": 3.63}, "method": "Learned potentials made this structure. NEP89 quenched the two films, and PET-MAD relaxed them, and then, with every mass set to 25 u, melted the middle of the stack at 5000 K, held it at 3200 K for 4.5 ps, cooled it to 1400 K in 9 ps and then to 100 K, and relaxed it. r²SCAN at 500 eV (PAW, Γ point, dipole correction) then relaxed it for up to 12 steps, towards 0.12 eV/Å. Atoms tagged 0 stayed where the potentials put them, and those tagged 2 moved as one body. The undoped stacks' and crystalline oxides' values were calculated beforehand in the DFT code, with the same PAW files. A threshold shift is the vacuum step of a blank, which is the same stack with a layer of HfO₂, less this stack's.", "check_against_measurements": "This method missed its check: for six elements, differences between mean shifts were 0.32 V off, where 0.25 was allowed and predicting no change gives 0.44. That supports a large change's direction, and not its size. The other quantities are unchecked.", "limits": "There is no silicon channel, gate metal or fixed charge, and the layer was put at the interface by hand. The potentials have no explicit long-range electrostatics. PET-MAD's energies favour large dipoles more than r²SCAN's do, so it probably exaggerates differences between layers. The slab's free faces can set its gap. The melt's height is fixed by an assumed volume for each oxide, which the added thickness mostly repeats.", "note": "This is one small glass. Its step scatters from glass to glass by 0.6 to 1.2 V, depending on the layer, so only the mean of many is a prediction. A state's shares are as the DFT code divides it among the atoms, and another division would give other shares.", "zero_of_the_shifts": "The blank only adds HfO₂ to HfO₂, which should shift nothing, yet its vacuum step lies 0.26 ± 0.05 V from that of the stack with no layer, for an unknown cause. So the zero of these shifts is unsure by about that much, and those from the blank were mostly more negative than the measured ones.", "threshold_shift_of_all_cells_V": {"mean": -0.512, "standard_error": 0.077, "cells": 128, "mean_from_the_stack_with_no_layer": -0.247}, "r2SCAN": {"vacuum_step_hafnia_less_silica_eV": -1.046, "slab_gap_eV": 3.991, "highest_filled_state_shares": {"O": 0.94, "Si": 0.0, "Hf": 0.03, "Mg": 0.01, "La": 0.01}, "lowest_empty_state_shares": {"O": 0.4, "Si": 0.0, "Hf": 0.59, "Mg": 0.0, "La": 0.0}, "threshold_shift_V": -0.562, "largest_force_left_eV_per_angstrom": 0.061, "dopants": {"La": {"effective_coordination_number": 4.9, "oxygen_bond_angstrom": 2.396, "share_of_its_oxygens_on_Si": 0.37, "share_of_its_oxygens_on_Hf": 0.79}, "Mg": {"effective_coordination_number": 3.87, "oxygen_bond_angstrom": 1.997, "share_of_its_oxygens_on_Si": 0.88, "share_of_its_oxygens_on_Hf": 0.31}}, "Si_O_Si_bridges": 40, "oxygens_on_one_Si": 16, "O_O_bonds": 0}, "structure_from_the_learned_potentials": {"cell_angstrom": [10.5, 10.5, 29.0], "elements": "O O O Si O Si O Si O O O Si Si O Si O Si O O Si O O O Si Si O O O Si Si O Si O Si O Si O Si O Si O O Si O Si O O O O Si O O O O O O O O O O Si O Si O Si O O O O O Si O Hf Hf O Hf O O O O O O Hf O Hf Hf O Hf O Hf O O O O O Hf Hf Hf O O Hf O Hf O O O O Hf Hf O O O Hf O O O Hf O O Hf O O O Hf O O O O O O Hf O Hf O O O Hf O O Hf O O Hf O O Mg La O O Mg O La Mg La O Mg O O O La O O", "tags": "111010011010001111101001000000111001010101100100101101010011110010001110222112122122121111221112111212121121212122121122212221212111212212121221111111111111111111", "positions_angstrom": [[2.594, 5.805, 10.105], [3.615, 8.098, 14.531], [4.13, 4.356, 12.11], [3.048, 6.274, 8.593], [6.188, 7.716, 10.502], [3.704, 4.766, 6.127], [3.866, 1.414, 7.638], [5.493, 0.181, 11.341], [0.587, 10.17, 13.944], [5.513, 8.206, 5.513], [9.725, 6.125, 11.58], [8.765, 9.824, 6.445], [5.03, 0.634, 8.455], [2.208, 0.648, 5.689], [1.281, 6.093, 16.281], [5.064, 1.521, 12.13], [5.587, 6.963, 9.176], [7.056, 10.372, 10.974], [8.525, 1.638, 9.972], [8.962, 6.721, 6.637], [3.951, 7.006, 11.697], [8.94, 5.704, 7.916], [10.147, 10.12, 5.601], [3.98, 5.458, 10.994], [7.987, 1.631, 8.432], [7.657, 6.452, 5.666], [0.04, 3.918, 9.074], [5.44, 9.821, 7.563], [5.764, 9.775, 5.956], [8.961, 4.293, 8.713], [5.114, 9.357, 12.253], [5.409, 7.78, 11.987], [0.659, 1.314, 9.568], [3.611, 1.467, 6.037], [2.461, 5.691, 5.524], [10.094, 6.958, 12.958], [8.666, 0.412, 7.635], [9.45, 9.924, 13.63], [1.766, 6.825, 7.771], [0.694, 10.172, 9.331], [6.324, 6.992, 7.71], [8.197, 4.522, 10.106], [1.053, 1.186, 14.555], [6.371, 1.542, 8.505], [6.106, 6.777, 6.105], [9.167, 0.362, 12.321], [8.414, 3.063, 7.783], [5.112, 5.533, 5.701], [1.681, 9.321, 10.231], [1.471, 6.856, 6.162], [4.636, 0.179, 9.944], [9.635, 9.778, 9.91], [4.819, 0.511, 5.361], [2.291, 1.865, 13.771], [8.879, 8.308, 7.042], [5.207, 5.494, 9.892], [3.632, 4.993, 7.748], [3.628, 3.132, 5.715], [2.392, 5.593, 15.267], [10.346, 3.438, 11.489], [8.639, 0.224, 10.789], [9.238, 8.352, 13.216], [1.202, 9.896, 6.107], [1.726, 8.403, 5.628], [9.149, 4.589, 11.418], [1.096, 9.805, 7.712], [4.09, 7.516, 8.791], [7.354, 10.024, 5.629], [8.277, 4.169, 12.678], [2.263, 3.034, 10.574], [0.762, 2.867, 10.142], [10.402, 6.494, 5.895], [4.181, 9.385, 23.205], [9.438, 9.38, 23.217], [5.328, 0.632, 23.639], [3.22, 9.349, 19.594], [7.113, 4.138, 19.955], [0.401, 2.38, 21.821], [1.759, 0.75, 19.922], [5.653, 5.884, 21.82], [5.324, 4.135, 23.634], [4.097, 7.564, 19.334], [4.177, 5.882, 23.205], [8.184, 2.381, 21.634], [4.267, 6.244, 14.685], [1.519, 0.632, 22.103], [6.946, 9.39, 17.884], [0.622, 8.145, 18.152], [1.56, 0.778, 16.036], [8.72, 5.583, 19.656], [0.404, 9.382, 21.822], [8.179, 5.884, 21.634], [9.973, 9.791, 18.487], [9.702, 3.947, 19.636], [1.848, 6.324, 17.812], [1.514, 7.631, 22.099], [8.338, 2.516, 19.367], [3.302, 2.648, 19.466], [9.514, 7.387, 19.116], [2.888, 0.637, 23.578], [0.913, 0.908, 18.016], [0.081, 7.627, 23.632], [2.699, 5.875, 19.569], [5.323, 7.633, 23.636], [1.851, 4.118, 20.049], [4.764, 2.432, 18.081], [8.142, 0.633, 23.596], [5.843, 0.688, 18.208], [4.178, 2.382, 23.207], [2.075, 9.53, 17.968], [2.926, 5.879, 21.616], [7.27, 2.067, 17.639], [1.515, 4.13, 22.1], [2.932, 9.393, 21.617], [0.781, 7.683, 16.079], [5.659, 9.385, 21.826], [8.656, 5.706, 15.961], [7.076, 7.517, 19.998], [2.884, 4.134, 23.573], [9.436, 2.378, 23.217], [0.399, 5.879, 21.817], [5.252, 6.768, 16.255], [8.138, 7.633, 23.59], [6.769, 4.133, 22.116], [0.08, 4.129, 23.635], [4.912, 0.135, 16.561], [2.931, 2.38, 21.616], [1.132, 7.461, 12.863], [2.884, 7.634, 23.568], [7.908, 7.46, 15.757], [8.188, 9.136, 19.394], [7.382, 0.615, 19.888], [9.433, 5.878, 23.216], [4.428, 0.422, 19.634], [8.137, 4.132, 23.59], [8.188, 9.39, 21.635], [8.315, 1.859, 15.876], [0.085, 0.63, 23.637], [4.169, 4.646, 19.17], [6.773, 0.634, 22.12], [1.606, 7.764, 19.978], [5.658, 2.383, 21.826], [6.768, 7.634, 22.117], [7.929, 5.466, 17.819], [9.846, 5.865, 14.129], [1.757, 8.509, 14.488], [6.251, 3.33, 13.38], [8.239, 3.816, 15.292], [2.195, 2.471, 17.866], [9.786, 3.848, 13.926], [5.908, 7.002, 13.305], [3.854, 2.209, 15.975], [2.086, 7.776, 11.193], [5.758, 6.155, 18.395], [10.49, 5.186, 16.547], [3.236, 2.5, 12.091], [6.605, 1.696, 14.932], [8.59, 10.383, 14.92], [4.782, 4.168, 14.877], [6.262, 8.918, 15.424], [10.21, 2.11, 14.659], [9.686, 1.871, 17.807]]}, "structure_after_r2SCAN": {"cell_angstrom": [10.5, 10.5, 29.0], "elements": "O O O Si O Si O Si O O O Si Si O Si O Si O O Si O O O Si Si O O O Si Si O Si O Si O Si O Si O Si O O Si O Si O O O O Si O O O O O O O O O O Si O Si O Si O O O O O Si O Hf Hf O Hf O O O O O O Hf O Hf Hf O Hf O Hf O O O O O Hf Hf Hf O O Hf O Hf O O O O Hf Hf O O O Hf O O O Hf O O Hf O O O Hf O O O O O O Hf O Hf O O O Hf O O Hf O O Hf O O Mg La O O Mg O La Mg La O Mg O O O La O O", "tags": "111010011010001111101001000000111001010101100100101101010011110010001110222112122122121111221112111212121121212122121122212221212111212212121221111111111111111111", "positions_angstrom": [[2.663, 5.822, 10.125], [3.968, 8.002, 14.463], [4.283, 4.328, 12.056], [3.048, 6.274, 8.593], [6.269, 7.735, 10.428], [3.704, 4.766, 6.127], [3.866, 1.414, 7.638], [5.622, 0.135, 11.306], [0.92, 10.112, 13.783], [5.513, 8.206, 5.513], [9.942, 6.181, 11.447], [8.765, 9.824, 6.445], [5.03, 0.634, 8.455], [2.208, 0.648, 5.689], [1.753, 5.943, 16.173], [5.268, 1.51, 12.057], [5.604, 6.97, 9.157], [7.182, 10.296, 10.966], [8.55, 1.626, 9.968], [8.962, 6.721, 6.637], [4.115, 6.982, 11.676], [8.94, 5.704, 7.916], [10.147, 10.12, 5.601], [4.078, 5.447, 10.971], [7.987, 1.631, 8.432], [7.657, 6.452, 5.666], [0.04, 3.918, 9.074], [5.44, 9.821, 7.563], [5.764, 9.775, 5.956], [8.961, 4.293, 8.713], [5.219, 9.33, 12.22], [5.564, 7.764, 11.942], [0.692, 1.342, 9.547], [3.611, 1.467, 6.037], [2.461, 5.691, 5.524], [10.408, 6.943, 12.84], [8.666, 0.412, 7.635], [9.78, 9.881, 13.524], [1.766, 6.825, 7.771], [0.762, 10.2, 9.315], [6.324, 6.992, 7.71], [8.254, 4.54, 10.13], [1.431, 1.103, 14.415], [6.371, 1.542, 8.505], [6.106, 6.777, 6.105], [9.359, 0.339, 12.259], [8.414, 3.063, 7.783], [5.112, 5.533, 5.701], [1.794, 9.401, 10.205], [1.471, 6.856, 6.162], [4.7, 0.148, 9.948], [9.718, 9.769, 9.852], [4.819, 0.511, 5.361], [2.641, 1.791, 13.62], [8.879, 8.308, 7.042], [5.267, 5.488, 9.83], [3.632, 4.993, 7.748], [3.628, 3.132, 5.715], [2.822, 5.466, 15.111], [10.467, 3.47, 11.483], [8.746, 0.199, 10.757], [9.53, 8.318, 13.119], [1.202, 9.896, 6.107], [1.726, 8.403, 5.628], [9.299, 4.678, 11.369], [1.096, 9.805, 7.712], [4.09, 7.516, 8.791], [7.354, 10.024, 5.629], [8.484, 4.324, 12.678], [2.362, 3.051, 10.486], [0.842, 2.887, 10.11], [10.402, 6.494, 5.895], [4.855, 9.287, 23.066], [10.112, 9.282, 23.078], [6.002, 0.534, 23.5], [3.824, 9.25, 19.435], [7.737, 4.053, 19.83], [1.076, 2.282, 21.682], [2.38, 0.66, 19.777], [6.327, 5.786, 21.681], [5.998, 4.037, 23.495], [4.701, 7.474, 19.173], [4.851, 5.784, 23.066], [8.858, 2.283, 21.495], [4.667, 6.174, 14.606], [2.193, 0.534, 21.964], [7.535, 9.315, 17.765], [1.223, 8.046, 18.028], [1.975, 0.655, 15.871], [9.343, 5.491, 19.513], [1.079, 9.284, 21.683], [8.853, 5.786, 21.495], [10.566, 9.69, 18.359], [10.324, 3.859, 19.525], [2.365, 6.179, 17.686], [2.188, 7.533, 21.96], [8.956, 2.433, 19.246], [3.877, 2.54, 19.31], [10.134, 7.295, 18.995], [3.562, 0.539, 23.439], [1.467, 0.801, 17.877], [0.755, 7.529, 23.493], [3.317, 5.78, 19.417], [5.998, 7.535, 23.497], [2.484, 4.021, 19.908], [5.321, 2.315, 17.921], [8.816, 0.535, 23.457], [6.427, 0.601, 18.106], [4.852, 2.284, 23.068], [2.663, 9.434, 17.814], [3.601, 5.781, 21.477], [7.829, 2.002, 17.538], [2.189, 4.032, 21.961], [3.607, 9.295, 21.478], [1.222, 7.528, 15.981], [6.333, 9.287, 21.687], [9.17, 5.586, 15.818], [7.715, 7.41, 19.856], [3.558, 4.036, 23.434], [10.11, 2.28, 23.078], [1.073, 5.781, 21.678], [5.677, 6.697, 16.159], [8.813, 7.535, 23.452], [7.443, 4.035, 21.977], [0.755, 4.031, 23.496], [5.454, 0.005, 16.494], [3.605, 2.282, 21.477], [1.431, 7.464, 12.743], [3.559, 7.536, 23.429], [8.364, 7.32, 15.675], [8.797, 9.048, 19.255], [7.99, 0.526, 19.769], [10.107, 5.78, 23.077], [5.047, 0.309, 19.53], [8.812, 4.034, 23.451], [8.862, 9.292, 21.496], [8.729, 1.795, 15.734], [0.759, 0.532, 23.498], [4.77, 4.552, 18.988], [7.447, 0.536, 21.981], [2.24, 7.674, 19.837], [6.332, 2.285, 21.688], [7.442, 7.536, 21.978], [8.528, 5.337, 17.696], [10.275, 5.796, 13.976], [2.119, 8.418, 14.387], [6.55, 3.258, 13.242], [8.691, 3.724, 15.171], [2.77, 2.34, 17.706], [10.155, 3.748, 13.697], [6.197, 6.964, 13.176], [4.359, 2.048, 15.839], [2.337, 7.86, 11.095], [6.373, 6.065, 18.253], [10.989, 5.006, 16.402], [3.442, 2.49, 11.954], [6.994, 1.655, 14.817], [8.97, 10.308, 14.854], [5.21, 4.099, 14.783], [6.729, 8.794, 15.364], [10.593, 2.027, 14.511], [10.257, 1.769, 17.717]]}, "run_times": ["melt and quench of 2 cells with the learned potential PET-MAD, 64 runs (162 atoms): 2,331 to 4,431 s each on 4 vCPUs (AMD EPYC, Intel Xeon).", "r²SCAN relaxation, 128 runs (162 atoms): 132 to 919 s each on 16 vCPUs (AMD EPYC, Intel Xeon).", "HSE06 single point, 4 runs (162 atoms): 407 to 680 s each on 16 vCPUs (AMD EPYC, Intel Xeon)."]}